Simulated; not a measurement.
{"formula": "BaWTeO5F2", "space_group": "P2_1/c", "property": "point defect", "of": {"defect": "O on F's site", "site": ["F", "4e", 0.4163, 0.0309, 0.5999]}, "method": {"name": "r²SCAN supercell at one k-point, searched from several starting structures in PBEsol, relaxed in VASP, given its energies by single points in our DFT code, corrected for its size, and set against HSE06's band edges", "program": "VASP 6.6.1 for the supercells' structures, with our DFT code for their energies, our DFT code for the band edges and the permittivity, and pydefect 0.10.1 for the correction", "known_error": "This sort of defect wasn't checked systematically, but donors' levels deeper than 0.1 eV were 0.4 eV from measured ones on average, and anion vacancies' 0.6 eV, and localised holes were up to 0.8 eV too deep; formation energies were 0.5 eV off for Schottky and Frenkel pairs, nearly all in halides, and a like calculation of neutral oxygen vacancies was 0.8 eV off. All those tests but the oxygen vacancies' had VASP's energies for the supercells, and not our DFT code's. The cells weren't relaxed again in our DFT code, which would usually change the energies only slightly. A capture's relaxation and emission peak are more sensitive to that."}, "notes": ["The remaining notes are on the crystal's structure and ground state.", "In a wide-gap oxide of Ti, V, Nb, Ta, Mo or W, the gap in r²SCAN is typically 0 to 15% below the measured edge of absorption, by our tests."], "caution": "Some of these results are doubtful; see the notes after them.", "values": {"host_band_gap_eV": 4.53, "stable_charges": [1, 0, -1], "transition_levels": [{"charges": "+1/0", "above_valence_band_eV": 1.33, "below_conduction_band_eV": 3.2}, {"charges": "0/-1", "above_valence_band_eV": 1.35, "below_conduction_band_eV": 3.18, "kind": "hole localised at the defect"}], "formation_energy_with_fermi_level_at_valence_band_top_eV": {"+1": null, "0": 1.59, "-1": 2.94}, "formation_energy_with_fermi_level_in_mid_gap_eV": 0.68, "growth_for_these_energies": {"favours_the_defect": "most", "chemical_potentials_from_elements_at_0_K_eV": {"O": -1.1, "F": -2.94}, "in_equilibrium_with": ["O₂ gas at 1000 K and 1 bar", "solid TeO₂ from the Materials Project", "solid BaWO₄ from the Materials Project"]}, "opposite_growth": {"chemical_potentials_from_elements_at_0_K_eV": {"O": -1.64, "F": -2.89}, "in_equilibrium_with": ["elemental Te", "solid WO₃ from the Materials Project", "solid BaTe₂F₁₀ from the Materials Project", "solid BaWO₂F₄ from OQMD"], "adds_to_formation_energy_eV": 0.59}, "unpaired_electrons": {"+1": null, "0": 1, "-1": 0}, "capture_of_a_carrier": {"charge_before": 0, "captures": "electron", "zero_phonon_line_eV": 3.18, "relaxation_energy_eV": 1.76, "mean_phonon_energy_meV": 44, "huang_rhys_factor": 39.7, "classical_barrier_to_nonradiative_capture_eV": 0.29, "emission_peak_if_radiative_eV": 1.43, "emission_width_at_300_K_eV": 0.79}}, "structure": {"cell": {"a": 5.488, "b": 9.968, "c": 12.33, "beta": 115.14}, "sites": [["Ba", "4e", 0.0793, 0.044, 0.3378], ["W", "4e", 0.3875, 0.2349, 0.641], ["Te", "4e", 0.4287, 0.6114, 0.5714], ["O", "4e", 0.2657, 0.736, 0.7684], ["O", "4e", 0.2885, 0.0984, 0.15], ["O", "4e", 0.2925, 0.1617, 0.7588], ["O", "4e", 0.2897, 0.5147, 0.408], ["O", "4e", 0.4083, 0.2495, 0.9852], ["F", "4e", 0.0002, 0.6715, 0.9718], ["F", "4e", 0.4163, 0.0309, 0.5999]], "relaxed_in": "r²SCAN", "starting_structure": "a measured one from the Crystallography Open Database"}, "ground_state": {"method": "r²SCAN", "program": "our DFT code", "energy_above_hull_meV_per_atom": 0, "magnetic_order": "none"}, "notes_on_the_results": {"notes": ["Charges from +1 to −1 were calculated, in a supercell of 80 atoms whose images lie 11.0 Å apart. There, at one mean-value k-point, away from Γ, VASP relaxed ten defect structures with PBEsol, and then, with r²SCAN, the best at each charge that the defect held. A relaxation stops, often at its first step in the second functional, once it is predicted to gain under 4 meV more in the first or 8 meV in the second, and that gain is counted. One that runs out of steps may have up to 50 meV left. The size correction (after Kumagai and Oba) uses a static permittivity of 8 to 27 by axis. Of two sites it is on the one that is lowest at a charge of −1, by 0.16 eV in PBEsol. Its other charges were started only there, and on another site its levels may differ.", "Aligned by the mean electrostatic potential, HSE06's valence-band top lies 0.53 eV below r²SCAN's, and its conduction-band bottom 0.42 eV above r²SCAN's, whose gap is 3.58 eV with the supercell's settings. These values leave out spin–orbit coupling, which narrows the ground state's gap by 0.05 eV. Unless it is said below, a deep level stays put while those edges move, so its depth changes by that edge's shift.", "The formation energies and levels are from single points in our DFT code with r²SCAN, at the same k-point, on the structures that VASP relaxed: the perfect cell's and the defect's at charges of +1, 0 and −1, and also as the trapped hole distorts it. The elements' energies are our DFT code's too, as the chemical potentials are. The structures, the spins, the orbitals that decide which states count and the relaxation that follows a capture are VASP's. So are r²SCAN's own gap and band edges above, and the energy by which the perfect crystal traps a carrier, which therefore compares only roughly with the energies here.", "At the level (0/−1) the hole is localised on a single O (one with 3 Ba and 1 W neighbours). Its energy is taken from the orbital that it empties, in the distorted cell with that orbital filled, since r²SCAN would spread it out, and moves with the valence-band top from r²SCAN to HSE06.", "At a charge of −1, it has 1 W at 1.83 Å, 1 F at 2.52 Å and 2 Ba at 2.80 to 2.91 Å, where F had 1 W at 2.12 Å, 1 F at 2.50 Å and 2 Ba at 2.65 to 2.97 Å, and lies 0.3 Å off the site. At a charge of +1, it has 1 W at 1.76 Å, 1 F at 2.62 Å and 2 Ba at 2.79 to 3.09 Å, where F had 1 W at 2.12 Å, 1 F at 2.50 Å and 2 Ba at 2.65 to 2.97 Å. At a charge of 0 the defect has the localised hole. 78% of its orbital is on one O, with 8% on another O nearby. The first O's bond to W, of 1.83 Å, lengthens by 0.24 Å, and its 3 bonds to Ba, of 2.80 to 2.91 Å, change by between −0.09 and +0.35 Å. The O moves 0.26 Å relative to those neighbours. Another bond of 2.07 Å, between one O and one Te, lengthens by 0.34 Å. Farther out, one O at 2.72 Å moves most, by 0.44 Å.", "At a charge of 0 the defect can capture an electron from the conduction-band bottom, which frees 3.18 eV. The atoms then move, by 6.3 amu^½ Å in mass-weighted distance, and give 1.76 eV to phonons, so the emission peaks at 1.43 eV. Of that relaxation, 0.40 eV is the correction for the cell's size, mostly for the ions' polarisation beyond it. The motion and its forces are only those within the cell. By the forces that set off that motion, the phonons' mean energy is 44 meV, and so the Huang–Rhys factor is 40. That makes the band 0.66 eV wide at half its height in the cold, and 0.79 eV at 300 K. The two states' parabolas cross 0.29 eV up, which is the classical barrier to capture without light. Any error in HSE06's gap passes into these energies. Stiff modes rule the phonons' mean energy, so the Huang–Rhys factor is a lower bound. The electron is taken from its band's edge, though by this method it first traps itself in this crystal, by 0.92 eV, which would lower the zero-phonon line by as much. In our tests in GaN, this method's emission peaks were 0.15 to 0.9 eV too low.", "By this method a hole also traps itself in the perfect crystal, by 0.85 eV, so no more than the rest of its depth binds it to the defect.", "F₂ and O₂ are taken as no richer than at 1000 K and 1 bar, and all else is at 0 K. With the Fermi level less than 1.59 eV below the conduction-band bottom its energy is below zero, so it would form until it had pushed the Fermi level back.", "The charge 0 is stable by only 0.01 eV, which is within this method's error, so it may not be stable at all. Only the nearest neighbours are listed, so longer bonds may be left out. In such a compound of W, HSE06's gap may be too wide as well as too narrow, and the levels' depths err with it. The edges' error also passes into the formation energies of charged states, and of those with a shallow or localised carrier.", "With two or more holes, this defect may have a lower structure than the search found, since the atoms around it can then bond or move in more ways than were tried. So the values that this is likeliest to change aren't given, and the others are for the structures that were found."]}, "run_times": {"this_property": ["Our DFT code, r²SCAN single point (40 atoms, 16 k-points): 24 s on 4 vCPUs (AMD EPYC).", "Our DFT code, HSE06 single point with band energies (40 atoms, 8 k-points, bands at 1 k-point): 5.1 min on 16 vCPUs (AMD EPYC).", "Our DFT code, r²SCAN single point with band energies (40 atoms, 45 k-points, bands at 4 k-points): 18 s on 16 vCPUs (AMD EPYC).", "Our DFT code, r²SCAN DFPT Γ-point phonons, permittivity and Born charges with their ground state (40 atoms, 16 k-points, further k-points of its own for the field's response): 2.2 min on 16 vCPUs (AMD EPYC).", "pydefect, finite-size charge corrections, 19 runs: 2 to 4 s each on 4 vCPUs (AMD EPYC), summing to 58 s.", "Our DFT code, r²SCAN single point, 5 runs (80 atoms, 1 k-point): from 30 s (charged cell) to 2.6 min on 4 vCPUs (Intel Xeon), summing to 5.9 min.", "Our DFT code, r²SCAN single point with band energies (40 atoms, 45 k-points, bands at 12 k-points): 73 s on 4 vCPUs (Intel Xeon).", "Its runs, timed or not, include those on the perfect crystal, and any on an element, but not those behind its hull of competing phases."]}}